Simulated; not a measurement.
{"fragment": "SiICH3", "formula": "SiCH3I", "face": "Mo₅Si₃(110)", "about": "Part of a network of reactions for the thermal atomic layer deposition of Mo5Si3 on itself. The slab was cut from the crystal at rev-vdW-DF2's lattice (a = 9.661, c = 4.905 Å), and is 6.8 Å thick, with its lowest 39% of atoms held and Si outermost. In rev-vdW-DF2 it had the lowest surface energy of 18 endings of 3 low-index faces that aren't polar, each in its smallest cell, at chemical potentials midway between those of the film's equilibria with its two neighbouring solids. In rev-vdW-DF2's tests of this slab with Cl, CO and an adatom, a finer k-mesh than the energies' moved an energy of adsorption by up to 0.01 eV (0.7%), a wider cell (where the site was the same) by 0.010 eV (0.5%), and more held layers by 0.11 eV (5.8%), where the percentages are of those energies' mean size.", "method": "Plane-wave PAW DFT. rev-vdW-DF2 made the structures and vibrations, from starts that learned potentials proposed, and r²SCAN+rVV10, optB88-vdW and RPBE are single points on those structures. optB88-vdW is close kin to rev-vdW-DF2, so their agreement shows little, and RPBE has no dispersion, so it binds large fragments too weakly. A star marks what is adsorbed. Each fragment is alone in its cell on a clean face, where a film that grows is crowded and rough. Energies are electronic, with no zero-point energy unless they say so. The slab is Mo30Si24, with its lowest 21 atoms held, in a cell of 1.01 nm² by 25 Å, with a dipole correction. Its k-mesh is 2×2 shifted for structures and 3×3 for energies, which are extrapolated from a Gaussian smearing of 0.2 eV. Each energy had a search for lower electronic states. rev-vdW-DF2's also tested for a magnet, and the other methods have spin only where it found one. Free molecules and solids were relaxed in rev-vdW-DF2 too, in cells and meshes of their own, and each method has one cutoff for them and the slab. Atoms count as bonded within 1.22 times the sum of their covalent radii plus 0.1 Å, and hollows of different stacking aren't told apart. Wavenumbers are with the slab held still, so by the reduced mass the stretch of a bond to one of its atoms is too low, by up to about half where that atom is much the lighter.", "search": "The learned potential PET-MAD relaxed 112 starts, which were made by docking it at random sites. It then tried 64 changes to the lowest. Another learned potential relaxed 144 more starts. DFT relaxed 5 of the proposed structures.", "known_errors": ["Against 9 binding energies of H, O and small molecules on Ru, Rh and Ir, derived from measurements, the mean absolute error was 0.33 eV (29% of the mean size) in rev-vdW-DF2, 0.49 (43%) in r²SCAN+rVV10, 0.33 (29%) in optB88-vdW and 0.29 (25%) in RPBE. In rev-vdW-DF2, all of them were too strong. RPBE's error is mostly that of NH₃ and two alkanes, which it binds too weakly or not at all. In rev-vdW-DF2, 7 differences between them of over 0.2 eV (0.61 on average) were 25% off, and 100% had the right sign. So rev-vdW-DF2 missed our pass mark (0.2 eV and 25%, with differences under 50% off and 85% right in sign). Trends between faces are barely tested. No measured case had a halogen, a precursor or a large ligand, or was on Mo or a compound.", "A random 75 early fragments were searched again, about three times as hard and from another seed. In rev-vdW-DF2 that found a state over 0.1 eV lower (3% of a mean formation energy) in 6 of them, by at most 0.8 eV. The larger ones among them had had about 50 to 65 starts on PET-MAD, where later ones have 112."], "first_starts_that_became_something_else_on_PET-MAD": {"SiCH3* + I*": 40}, "formation_energy_eV": {"reaction": "CH4(g) + SiH4(g) + HI(g) → SiICH3* + 3 H2(g)", "rev-vdW-DF2": -1.75, "r²SCAN+rVV10": -1.75, "optB88-vdW": -1.75, "RPBE": -0.78, "range": "0.97 eV, 64% of their mean size (0.00 eV without RPBE)", "signs": "agree"}, "in_rev-vdW-DF2": {"bonded": "Si to 2 Mo", "bonds_to_the_slab_Å": {"Si5–Mo(s)": [2.52, 2.52]}, "own_bonds_Å": {"C1–H2": 1.1, "C1–H3": 1.1, "C1–H4": 1.1, "C1–Si5": 1.89, "Si5–I6": 2.55}, "bader_charge_e": -0.15, "bader_charges_e": {"C1": -0.71, "H2": 0.01, "H3": 0.03, "H4": 0.03, "Si5": 1.0, "I6": -0.51}, "work_function_eV": {"clean": 4.92, "with_it": 5.04}, "d_band_centre_of_the_bonded_atoms_when_clean_eV": -0.32, "largest_move_of_a_slab_atom_Å": 0.15, "wavenumbers_cm-1": "27 27 66 89 154 174 197 215 334 671 730 765 1214 1385 1392 2926 3007 3017", "poses_and_their_eV_above_it_on_the_structures_mesh": [["Si to 2 Mo", 0.0], ["Si to 1 Mo and 2 Si; I to 2 Mo", 0.36], ["Si to 1 Mo and 1 Si", 0.45]], "structure_Å": "C1 0.00 0.00 2.55; H2 0.74 -0.67 2.09; H3 0.53 0.72 3.20; H4 -0.68 -0.60 3.18; Si5 -0.98 0.91 1.22; I6 -2.55 2.36 2.60; Mo(s) -0.05 1.95 -0.88; Mo(s) -1.96 -0.10 -0.88"}, "run_times": ["a search for a fragment's poses with the learned potential PET-MAD (60 atoms): 267 s on 16 vCPUs (AMD EPYC).", "relaxations with a learned potential, and not DFT (60 atoms): 26 s on one shared H100.", "rev-vdW-DF2 relaxation of a slab, 6 runs (54 to 60 atoms): 20 to 372 s each on 16 vCPUs (AMD EPYC, Intel Xeon).", "rev-vdW-DF2 single point on a slab, with a search for lower electronic states, 3 runs (54 to 60 atoms): 17 to 220 s each on 16 vCPUs (AMD EPYC, Intel Xeon).", "r²SCAN+rVV10 single point on a slab, with a search for lower electronic states, 2 runs (54 to 60 atoms): 51 to 86 s each on 16 vCPUs (AMD EPYC).", "optB88-vdW single point on a slab, with a search for lower electronic states, 2 runs (54 to 60 atoms): 41 to 50 s each on 16 vCPUs (Intel Xeon).", "RPBE single point on a slab, with a search for lower electronic states, 2 runs (54 to 60 atoms): 41 s each on 16 vCPUs (AMD EPYC, Intel Xeon).", "rev-vdW-DF2 force constants of an adsorbate by finite differences in the DFT code (60 atoms): 353 s on 16 vCPUs (AMD EPYC)."]}